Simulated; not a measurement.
{"formula": "CeRu2B2", "space_group": "Fddd", "property": "surface energy and work function", "of": {"face": "(0 0 1)", "termination": "Ru, with CeB2 at 1.13 Å beneath it as cut"}, "method": {"name": "r²SCAN on a slab", "program": "dft", "known_error": "In our r²SCAN tests on four faces of Fe and Ni, work functions were 0.25 to 1.0 eV too low, and Fe's mean surface energy matched measurement; other magnets' are untested."}, "notes": ["The slab was started in the crystal's magnetic order, and no other was tried at the face.", "Its f electrons can settle in other orbitals than the crystal's, which isn't checked directly. In our tests that moved a metal's surface energy by about 0.1 J/m², and made an oxide's far too high.", "The surface stress is rough: in our test on one face of a metal, it went from 0.8 to 1.9 N/m with the mesh and the thickness.", "The moments are sizes, for each element's outermost atoms, however deep those lie. Each is within a sphere whose radius is about 0.4 of its atom's shortest bond, so a change in that bond at the face changes the value by that alone.", "The slab is bare and stoichiometric. A learned potential (PET-OMat) chose its cut and starting positions, from which r²SCAN relaxed it. A reconstruction may have been missed, and no other thickness was tried.", "The remaining notes are on the crystal's structure and ground state.", "r²SCAN leaves the 4f electron of trivalent Ce at the Fermi level, which can make an insulator a metal. A partly filled 4f shell has several states in r²SCAN, and a calculation can end in one that is up to 0.1 eV per atom above the lowest.", "r²SCAN can give a metal moments that are too large, or that the real one lacks, and can choose the wrong order."], "caution": "Some of these results are doubtful; see the notes after them.", "values": {"surface_energy_J_per_m2": 2.16, "work_function_eV": 3.34, "tensile_surface_stress_averaged_over_directions_N_per_m": 0.0, "outer_atoms_move_out_from_slab_middle_A": {"Ru": -0.39}, "moment_within_spheres_of_topmost_atoms_μB": {"Ce": 0.02}, "their_moment_within_spheres_in_the_crystal_μB": {"Ce": 0.65}}, "structure": {"origin_choice": 2, "cell": {"a": 6.52, "b": 8.995, "c": 10.015}, "sites": [["Ce", "8a", 0.125, 0.125, 0.125], ["Ru", "16g", 0.125, 0.125, 0.4876], ["B", "16f", 0.125, 0.4432, 0.125]], "relaxed_in": "r²SCAN", "starting_structure": "a measured one from the Crystallography Open Database", "slab": {"atoms": 60, "thickness_A": 15.0, "surface_cell": {"a": 6.52, "b": 8.99, "gamma": 90.0}}}, "ground_state": {"method": "r²SCAN", "program": "dft", "energy_above_hull_meV_per_atom": 0, "magnetic_order": "antiferromagnetic"}, "notes_on_the_results": {"notes": ["Those differ slightly, which adds to the error of any difference between the runs, and can by itself fail a check.", "Relaxing forms new Ce–Ru bonds of 2.30 Å in place of severed ones.", "The cut breaks 13.6 Ce–B (3.05 Å), 13.6 Ce–Ru (3.54 Å), 13.6 Ru–B (2.14 Å), 13.6 Ru–Ru (2.75 to 2.79 Å) and 6.8 Ce–Ce (3.73 to 3.74 Å) bonds per nm², for the two new faces together.", "The remaining notes are on the crystal's structure and ground state.", "The crystal's relaxation began in space group F222 with 10 atoms in the primitive cell, and ended within 0.03 Å of the higher symmetry of space group Fddd."]}, "run_times": {"this_property": ["The learned potential PET-OMat, first guess at the structure, which DFT may not use (20 atoms): 18 s on 4 vCPUs (Intel Xeon).", "The learned potential PET-OMat, screening and relaxations of candidate slabs, 4 runs: from 53 s (at most 96 atoms, 1 face) to 4.2 min (at most 96 atoms, 10 faces) on 16 vCPUs, summing to 8.1 min.", "r²SCAN relaxation in a fixed cell, 2 runs (60 atoms, spin-polarised, cell with vacuum): 18 min (30 k-points, 8 steps) and 21 min (28 k-points, 6 steps) on 16 vCPUs (Intel Xeon).", "r²SCAN single point (60 atoms, 60 k-points, spin-polarised, cell with vacuum): 31 s on one H100 GPU.", "r²SCAN single point, 4 runs (spin-polarised): from 3.6 min (20 atoms, 800 k-points) to 21 min (60 atoms, 63 k-points, cell with vacuum) on 16 vCPUs (Intel Xeon), summing to 38 min.", "r²SCAN relaxation in a fixed cell (40 atoms, 49 k-points, spin-polarised, cell with vacuum, 5 steps): 72 min on 16 vCPUs (Intel Xeon).", "r²SCAN single point (40 atoms, 100 k-points, spin-polarised, cell with vacuum): 66 min on 16 vCPUs (Intel Xeon).", "Together these used 60 vCPU-hours and 31 s of an H100.", "These runs were for 3 cuts of its faces together."]}}